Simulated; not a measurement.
{"formula": "ZnGeAsP", "space_group": "I2_12_12_1", "property": "Pockels effect", "method": {"name": "r²SCAN perturbation theory for χ⁽²⁾, the Raman tensors, the Born charges and the vibrations at Γ, in a clamped cell at 0 K and at low optical frequency", "program": "The DFT code, with our own scripts for combining those by Veithen, Gonze and Ghosez's formula", "known_error": "In our tests on three crystals whose gaps in r²SCAN are under 1.5 eV, CdSe's r was 0.9 times the measured one, GaAs's 1.4 times, and CuCl's had the wrong sign."}, "notes": ["r is in Voigt's notation, with x, y and z along a, b and c. Symmetry gives the entries that aren't listed, and all change sign in the inverted crystal.", "Each largest value is over all polarisations of the light and directions of the field. The field's sense, which isn't given, is the one that makes r positive, and its parts' signs follow that.", "A field E changes the refractive index n by −n³rE/2.", "The remaining notes are on the crystal's structure and ground state.", "The gap in r²SCAN is typically 20 to 30% too narrow, by our tests."], "structure": {"cell": {"a": 5.534, "b": 5.574, "c": 10.975}, "sites": [["Zn", "4c", 0, 0.25, 0.1166], ["Ge", "4c", 0, 0.25, 0.6223], ["As", "4a", 0.7533, 0, 0.25], ["P", "4b", 0.25, 0.992, 0]], "relaxed_in": "r²SCAN", "starting_structure": "a calculated one from the Materials Project"}, "values": {"largest_r_pm_per_V": 3.63, "largest_n3r_pm_per_V": 147, "largest_n3r_over_the_permittivity_along_the_field_pm_per_V": 11.0, "of_the_largest_r": {"light_polarised": "at θ = 55° from z and φ = 46° from x", "field": "at θ = 54° from z and φ = 44° from x", "electrons_part_pm_per_V": 4.32, "ions_part_pm_per_V": -0.69, "clamped_permittivity_along_the_field": 13.4, "vibrations_that_give_most": [{"frequency_cm-1": 248, "part_pm_per_V": -0.14, "kinetic_energy": "68% on As and 20% on Ge"}, {"frequency_cm-1": 359, "part_pm_per_V": -0.13, "kinetic_energy": "75% on P and 24% on Ge"}, {"frequency_cm-1": 361, "part_pm_per_V": -0.11, "kinetic_energy": "83% on P and 16% on Ge"}]}, "r_pm_per_V": {"r63": -3.18, "r41": -3.16, "r52": -3.08}, "electrons_parts_pm_per_V": {"r63": -3.81, "r41": -3.71, "r52": -3.7}, "ions_parts_pm_per_V": {"r63": 0.63, "r41": 0.54, "r52": 0.62}, "refractive_indices_for_light_polarised": {"along a": 3.421, "along b": 3.415, "along c": 3.468}}, "ground_state": {"method": "r²SCAN", "program": "dft", "energy_above_hull_meV_per_atom": 7, "magnetic_order": "none"}, "notes_on_the_results": {"notes": ["The electrons' response keeps r²SCAN's own gap, which is about 1.2 eV on its k-mesh, though a mesh can miss the band edges. The cell is clamped, as above its acoustic resonances, so the part that a piezoelectric strain adds is left out.", "The product n³r is largest for about the same light and field as r.", "The ratio of n³r to the clamped permittivity along the field is largest for about the same light and field as r."]}, "run_times": {"this_property": ["r²SCAN DFPT Raman tensors and χ⁽²⁾ with their ground state (8 atoms, 4×4×4 k-mesh, 10×10×10 k-mesh for the density and further k-points of its own for the field's response): 9.8 min on 16 vCPUs (AMD EPYC).", "r²SCAN DFPT Γ-point phonons, permittivity and Born charges with their ground state (8 atoms, 128 k-points, 432-point k-mesh for the density and further k-points of its own for the field's response): 83 s on 16 vCPUs (AMD EPYC).", "Together these used 3.0 vCPU-hours."]}}